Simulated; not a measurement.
{"formula": "Sb4O5F2", "space_group": "P2_1/c", "property": "spin–orbit splittings at the band edges", "method": {"name": "r²SCAN with spin–orbit coupling", "program": "dft", "known_error": "In our tests on 11 semiconductors with no atom heavier than tellurium, r²SCAN's split-off energies were typically 5% under the measured ones (in Carrier and Wei, arXiv:cond-mat/0403409), while its gaps are usually too narrow, and its spin splittings have had only one test against measurement (Sakano et al., arXiv:1205.3005)."}, "notes": ["The bands, and so the gap, were made self-consistent with spin–orbit coupling, with no atom moved.", "The crystal has an inversion, which with time reversal keeps every level twofold, so no band's spins are split.", "Coordinates of k are in the reciprocal axes of the conventional cell.", "The remaining notes are on the crystal's structure and ground state.", "The gap in r²SCAN+rVV10 is typically 20 to 30% too narrow, by our tests."], "values": {"r²SCAN_gap_without_the_coupling_eV": 3.25, "r²SCAN_gap_with_the_coupling_eV": 3.22, "valence_top_at": "Γ", "conduction_bottom_at": "near k = (0, 0.42, 0)", "valence_spin_splitting_meV": 0, "valence_spin_splitting_coefficient_α_eV_Å": 0, "conduction_spin_splitting_meV": 0, "conduction_spin_splitting_coefficient_α_eV_Å": 0}, "structure": {"cell": {"a": 5.739, "b": 5.067, "c": 13.383, "beta": 95.21}, "sites": [["Sb", "4e", 0.1976, 0.2244, 0.5555], ["Sb", "4e", 0.2431, 0.5843, 0.7981], ["O", "2a", 0, 0, 0], ["O", "4e", 0.0706, 0.0157, 0.4164], ["O", "4e", 0.0987, 0.1795, 0.2051], ["F", "4e", 0.457, 0.212, 0.3616]], "relaxed_in": "r²SCAN+rVV10", "starting_structure": "a calculated one from the Materials Project"}, "ground_state": {"method": "r²SCAN+rVV10", "program": "dft", "energy_above_hull_meV_per_atom": 45, "magnetic_order": "none"}, "notes_on_the_results": {"notes": ["Without the coupling, neither edge is a threefold level that lies clear of the other bands, so no split-off energy is given.", "The remaining notes are on the crystal's structure and ground state.", "Another structure of this formula, one from the Materials Project in space group Pnma, whose strongest bonds, judged by their lengths, form chains, lies 16 meV per atom below the crystal."]}, "run_times": {"this_property": ["r²SCAN single point (22 atoms, 24 k-points): 13 s on 4 vCPUs (AMD EPYC).", "r²SCAN single point (22 atoms, 100 k-points): 10 s on 16 vCPUs (AMD EPYC).", "r²SCAN single point with band energies, 3 runs (22 atoms, 24 k-points): from 9 s (bands at 39 k-points) to 18 s (bands at 71 k-points) on 16 vCPUs (AMD EPYC), summing to 38 s.", "r²SCAN+SOC single point with band energies (22 atoms, 24 k-points, with a search for the band edges over many further k-points): 24 s on 16 vCPUs (AMD EPYC).", "Together these used 20 vCPU-minutes."]}}